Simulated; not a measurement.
{"formula": "TbAsO4", "space_group": "I4_1/amd", "property": "lattice thermal conductivity", "of": {"temperature_K": 300}, "method": {"name": "the phonons' Boltzmann equation with three-phonon, four-phonon and isotope scattering, and wave-like tunnelling between branches, on forces from r²SCAN", "program": "Our DFT code, phono3py 4.13 and FourPhonon 1.3, with our own scripts for the force constants", "known_error": "In our test of r²SCAN near 300 K on 44 crystals that are bonded in three dimensions, it lay typically 13% above single crystals' measured values and 50% above polycrystals', and one in ten was off by a factor of 2."}, "notes": ["The conductivity is a mean over directions, for the perfect lattice as it is at 0 K, whether or not that survives to this temperature.", "The force constants were fitted to the forces in 76 randomly displaced supercells, with Born charges found by perturbation theory in our DFT code with r²SCAN.", "The strongest bonds set the cubic forces' share, which says little of a loosely held atom.", "The carriers' medians are weighted by the heat that each mode carries, and that of the free path needn't be the product of the other two. These medians follow whichever modes still carry the heat, so more scattering can raise them.", "Branches are counted from the lowest at each wavevector.", "The phonons' mesh has 686 wavevectors, and a listed mode's share of the heat is that of all its equivalent wavevectors together. The modes nearest Γ also stand for the longer waves that the mesh misses, so their shares, and those of the lowest frequencies, depend on the mesh.", "Tunnelling between branches is in the conductivity, and is left out of the shares of the heat and of the medians.", "The crystal is taken as perfectly ordered, and any mixing of its elements on one kind of site, as in a solid solution, would usually lower the conductivity, and greatly if their masses differ widely.", "The 4f levels of Tb, which scatter phonons and hold heat in a real crystal, are left out.", "Wavevectors q are in the reciprocal axes of the conventional cell.", "Our tests of these vibrations against measurement had no crystal with a partly filled 4f shell in the core.", "The remaining notes are on the crystal's structure and ground state.", "Tb is calculated as trivalent, with its 4f electrons held in the core, so their moment and levels are left out. Its PAW file is pslibrary's, regenerated with an added f projector that was set by agreement with VASP.", "Tb's filled 4f level can really lie above the anions' bands, and narrow the gap greatly.", "The gap in r²SCAN is usually too narrow, unless a real 4f level lies inside it."], "caution": "The crystal's structure or ground state is in some doubt; see the notes after the results.", "values": {"conductivity_W_per_m_K": 11, "conductivity_by_axis_W_per_m_K": {"a": 10, "b": 10, "c": 13}, "isotopically_pure_conductivity_W_per_m_K": 11, "conductivity_in_100_nm_grains_W_per_m_K": 6.9, "conductivity_by_axis_within_one_100_nm_grain_W_per_m_K": {"a": 6.4, "b": 6.4, "c": 7.9}, "frequency_below_which_heat_is_carried_in_100_nm_grains_cm-1": {"50%": 82, "90%": 203}, "percent_of_heat_by_the_lowest_three_branches_in_100_nm_grains": 68, "lattice_thermal_diffusivity_mm2_per_s": 4.8, "isochoric_heat_capacity_MJ_per_m3_K": 2.31, "heat_carriers": {"median_free_path_nm": 49, "median_speed_km_per_s": 3.1, "median_lifetime_ps": 16, "percent_of_heat_capacity_that_carries_half_the_heat": 1.5}, "frequency_below_which_heat_is_carried_cm-1": {"50%": 65, "90%": 161}, "percent_of_heat_by_frequency_cm-1": {"0 to 50": 31, "50 to 100": 45, "100 to 150": 11, "150 to 200": 6, "200 to 250": 1, "250 to 300": 1, "over 300": 4}, "percent_of_heat_by_branch": {"1": 36, "2": 25, "3": 18, "4": 2, "5": 2, "6": 3, "7 to 36": 14}, "modes_that_carry_the_most_heat": [{"branch": 3, "at": "q = (1/7, 0, 1/7)", "equivalent_wavevectors": 8, "frequency_cm-1": 65, "speed_km_per_s": 6.3, "lifetime_ps": 22, "percent_of_heat": 4.0}, {"branch": 2, "at": "q = (1/7, 0, 0)", "equivalent_wavevectors": 4, "frequency_cm-1": 21, "speed_km_per_s": 3.2, "lifetime_ps": 140, "percent_of_heat": 3.5}, {"branch": 1, "at": "q = (1/7, 0, 1/7)", "equivalent_wavevectors": 8, "frequency_cm-1": 27, "speed_km_per_s": 2.9, "lifetime_ps": 83, "percent_of_heat": 3.1}, {"branch": 1, "at": "q = (1/7, 0, 0)", "equivalent_wavevectors": 4, "frequency_cm-1": 12, "speed_km_per_s": 1.7, "lifetime_ps": 440, "percent_of_heat": 3.1}, {"branch": 3, "at": "q = (1/7, 1/7, 1/7)", "equivalent_wavevectors": 8, "frequency_cm-1": 72, "speed_km_per_s": 6.0, "lifetime_ps": 20, "percent_of_heat": 2.8}, {"branch": 3, "at": "q = (0, 0, 1/7)", "equivalent_wavevectors": 2, "frequency_cm-1": 55, "speed_km_per_s": 7.1, "lifetime_ps": 33, "percent_of_heat": 2.3}, {"branch": 3, "at": "q = (1/7, 0, 0)", "equivalent_wavevectors": 4, "frequency_cm-1": 43, "speed_km_per_s": 6.2, "lifetime_ps": 24, "percent_of_heat": 2.1}, {"branch": 2, "at": "q = (1/7, 0, 1/7)", "equivalent_wavevectors": 8, "frequency_cm-1": 40, "speed_km_per_s": 3.9, "lifetime_ps": 31, "percent_of_heat": 2.1}], "heat_capacity_weighted_anharmonic_linewidth_percent_of_frequency": 1.3, "cubic_forces_at_classical_thermal_displacements_percent_of_harmonic": 14, "four_phonon_percent_of_heat_carrying_phonons_scattering": 5, "tunnelling_percent_of_conductivity": 3}, "structure": {"origin_choice": 2, "cell": {"a": 7.093, "c": 6.308}, "sites": [["Tb", "4a", 0, 0.75, 0.125], ["As", "4b", 0, 0.25, 0.375], ["O", "16h", 0, 0.069, 0.2015]], "relaxed_in": "r²SCAN", "starting_structure": "a measured one from the Crystallography Open Database"}, "ground_state": {"method": "r²SCAN", "program": "our DFT code", "energy_above_hull_meV_per_atom": 0, "magnetic_order_without_4f_moments": "none"}, "notes_on_the_results": {"notes": ["The conductivity would be 6% higher without four-phonon scattering, and 2% higher in the relaxation-time approximation.", "Our own correction for the longest sound waves, which phono3py's mesh samples poorly, gives 12% of the conductivity.", "The grains' walls are taken to scatter every phonon. The conductivity in grains includes 0.29 W/(m K) of tunnelling, which was calculated again with the walls' scattering added to the modes' widths. The values by axis within one grain include tunnelling.", "By the fitted force constants, the lowest optical mode at Γ is 92 cm⁻¹, moving the atoms mostly perpendicular to c, with 100% of its kinetic energy on O; and the lowest mode of the waves that double the cell, at the zone-boundary point q = (0, 0, 1), is 53 cm⁻¹, moving the atoms mostly perpendicular to c, with 63% of its kinetic energy on Tb, 22% on As and 16% on O. A mode can be low because its atoms are heavy, so these shares needn't show which atom is held most loosely.", "A separate calculation of its harmonic spectrum, by frozen waves, found no imaginary mode at its own wavevectors.", "The remaining notes are on the crystal's structure and ground state.", "Learned potentials relaxed some other structures of this formula and put them higher, and DFT didn't calculate them, so one may still be lower."]}, "run_times": {"this_property": ["Drawing of randomly displaced supercells: 1 s on 4 vCPUs (Intel Xeon).", "Our DFT code, r²SCAN single point, 62 runs: from 11 s (36 atoms, 4 k-points) to 31 s (48 atoms, 2×2×2 k-mesh) on 4 vCPUs, summing to 21 min.", "Our DFT code, r²SCAN single point, 18 runs (60 atoms): from 10 s to 16 s (both of those: 2×2×2 k-mesh) on 16 vCPUs (AMD EPYC), summing to 3.8 min.", "Our DFT code, r²SCAN DFPT permittivity and Born charges with their ground state (12 atoms, 4×4×4 k-mesh, 4×4×4 k-mesh for the field's response in a reduced basis, 8×8×8 k-mesh for the sum of the electric susceptibility): 95 s on 4 vCPUs (AMD EPYC).", "phono3py and FourPhonon, phonon Boltzmann transport with three-phonon scattering and randomly sampled four-phonon processes, after a fit of force constants to given forces (12 atoms, 686 three-phonon q-points): 2.6 min on 16 vCPUs (Intel Xeon).", "Together these used 3.2 vCPU-hours."]}}